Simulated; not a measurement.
{"property": "core-level binding energies and their shifts (XPS)", "surface": "Ru(0001), with a quarter layer of O in hcp hollows (2×2)", "species": "SiH2(NEt2)2 (bis(diethylamino)silane), after a reaction on the surface. It is split into C8H20N2Si (bonded to the surface's O and Ru) and 2 × H (bonded to the surface's Ru). Within the adsorbate 2 Si–H bonds opened. Within the slab 2 Ru–O bonds opened and 1 Ru–O bond formed.", "structure_from": "r²SCAN+rVV10 in our DFT code relaxed it, after a search with a learned potential. That search was for the whole adsorbate and met this product on the way, so other products may lie lower, and the barrier to it wasn't calculated. In that functional it lies at -3.48 eV from the clean slab and the free adsorbate.", "series": ["Core levels of the products of the adsorption of the disubstituted silanes, SiH2X2, on Ru(0001), with a quarter layer of O in hcp hollows (2×2), changing the group X", "Core levels of the products of the adsorption of SiH2(NEt2)2 on metals with adsorbed O, changing the metal, with its usual cover of O", "Core levels of the products of the adsorption of SiH2(NEt2)2 on the metals, nitrides and oxides that meet in selective deposition, changing the surface", "Core levels of the products of the adsorption of SiH2(NEt2)2 on Ru(0001), changing how the surface is ended"], "slab": "The slab was cut from the bulk crystal, with 4 atomic layers. The lowest 2 are held at the bulk's places. Its pattern was then repeated in a wider cell. Here its cell has 112 Ru, 7 O, Si, 22 H, 8 C and 2 N in all, on 1.76 nm², which makes 0.57 of the added species per nm².", "definition": "A binding energy is the energy that takes one electron out of that atom's core shell, with the other electrons relaxed and the nuclei held, as in the main line of an X-ray photoelectron spectrum (XPS). It counts from the Fermi level. For a shift from a gas, the clean face's work function is added. A shift is this line less the other, so that a positive one is a higher binding energy. Its initial-state part is the change in the depth of the shell's Kohn–Sham level without a hole, and its final-state part is the rest, which is negative where the hole is better screened. Satellites, multiplets and vibrations are left out.", "method": "Plane-wave PAW DFT in VASP 6.6.1, in r²SCAN, RPBE and PBEsol, all on that one structure, with a cutoff of 450 eV, real-space projectors, Gaussian smearing of 0.15 eV, a shifted 3×3 mesh, and the Coulomb kernel cut off across the vacuum. The PAW files are Ru, O, Si_GW, H, C and N_GW. Each energy is the difference of two self-consistent total energies, with and without the hole (ΔSCF). The hole is spherical and has no spin, and the rest of the core is frozen. The runs have no spin. The electron goes to the Fermi level. Our own classical correction, for a charge and its mirror image with the calculated dipole, takes out the repulsion of the hole's periodic images. Charges are Bader's, from critic2, and count the hole's own. They're only a rough guide to a shift, since a hole makes its atom's basin swell, and the border between two atoms of one element moves easily. So a species' gain of Bader electrons overstates what the hole draws from the slab, most of all where its atom is bonded to the surface. A bond here is a distance within about 0.4 Å of the sum of two covalent radii. For H that is 0.3 Å, so a line's fragment may be named without an H that bridges to the surface.", "scale": "The calculation gives only differences, so each functional is made to match one measured line of each element, which no shift depends on: Si 2p3/2 at 107.1 eV in SiH4 gas (our estimate from the 107.3 eV that Ozaki et al., 2016 give for Si 2p, which we take for the doublet's centre); N 1s at 405.52 eV in NH3 gas (as given by Jana and Herbert, 2023); C 1s at 290.84 eV in CH4 gas (as given by Wang and Chong, 2025); Ru 3d5/2 at 280 eV from the Fermi level in ruthenium (as given by the X-Ray Data Booklet); O 1s at 539.9 eV in H2O gas (as given by Ozaki et al., 2016).", "known_errors": "Our lab check was on faces of metals, clean and with atoms or small molecules. r²SCAN missed 19 measured shifts of the substrate's own top atoms by 0.07 eV on average, or 20% of their mean size (RPBE by 0.06 eV and PBEsol by 0.06 eV), and by 0.1 at most, and had the right sign in 15 of the 15 of 0.2 eV or more. It missed 34 binding energies by 0.20 eV on average, or 0.05% (RPBE by 0.26 eV and PBEsol by 0.27 eV), and by 0.7 at most. In a change of those from one species or surface to another it missed by 0.29 eV, or 23% of the changes' mean size. That met our own marks. It had no case like this one, with such a species on this sort of substrate, so these values' errors may be larger. On the molecules by which we chose the PAW files, r²SCAN's shifts differed on average from those of all-electron PySCF, whose whole core relaxes, by 0.18 eV for Si (7%; 6 molecules; 0.11 eV in the final-state part alone), 0.04 eV for N (1%; 8 molecules; 0.02 eV in the final-state part alone), 0.05 eV for C (1%; 10 molecules; 0.03 eV in the final-state part alone), 0.34 eV for Ru (5%; 3 molecules; 0.07 eV in the final-state part alone) and 0.03 eV for O (2%; 8 molecules; 0.05 eV in the final-state part alone). In tests on Al, Cu or Ru, a line moved by 0.02 eV on average and 0.07 at most with the holes twice as far apart, at the same coverage (6 holes, in PBEsol); by 0.01 eV on average and 0.02 at most with a finer k-mesh (6 holes, in PBEsol); by 0.04 eV on average and 0.14 at most with a cutoff of 600 eV and exact projectors (6 holes, in r²SCAN). At the top of a tall species the holes' distance moved one by 0.11 eV. No thicker slab of a metal was tested. No shift of a surface species from a free molecule was checked against measurements, and such a one also has the error of the face's vacuum level. The lines are for this coverage, and include the field of the species in the other cells. In three PBEsol tests outside metals, a quarter of the coverage moved a line by 0.14 to 0.37 eV, or 14 to 27% of the species' change to the vacuum level. A line also depends on its structure: bonds 0.02 Å shorter moved one molecule's Hf 4f by 0.22 eV.", "not_calculated": "The lines of 1 further sort of atom in or beside the species.", "substrate": {"about": "Its own lines are of a hole in a supercell of 96 atoms of the bulk crystal, at the slab's calculated lattice. The scales' crystals have lattices of their own, so even a pure metal's line can differ a little from the one that sets its scale.", "binding_energy_eV": {"Ru 3d5/2": {"r²SCAN": 279.99, "RPBE": 280.0, "PBEsol": 279.99}}, "clean_face's_work_function_eV": {"r²SCAN": 5.21, "RPBE": 5.02, "PBEsol": 5.3}, "work_function_with_the_species_in_r²SCAN_eV": 4.36}, "lines": [{"line": "Si 2p3/2", "atom": "Si1", "which_is": "Si in C8H20N2Si, bonded to 2 N, and to O and 2 Ru of the surface", "atoms_like_it_with_itself": 1, "bond_lengths_ang": {"N": [1.72, 1.81], "surface O": [1.7], "surface Ru": [2.57, 2.7]}, "height_over_the_clean_face's_outermost_heavy_atom_ang": 0.9, "binding_energy_eV": {"r²SCAN": 100.76, "RPBE": 100.75, "PBEsol": 100.73}, "shifts": [{"from": "free SiH2(NEt2)2's Si bonded to 2 H and 2 N", "eV": {"r²SCAN": -0.15, "RPBE": -0.25, "PBEsol": -0.03}, "initial-state_part_in_r²SCAN_eV": 2.35, "final-state_part_in_r²SCAN_eV": -2.5}], "in_r²SCAN": {"bader_charge_without_and_with_the_hole_e": [2.54, 2.12], "species'_gain_of_bader_electrons_with_the_hole": 1.12, "correction_for_the_hole's_images_already_included_eV": -0.01}}, {"line": "N 1s", "atom": "N2", "which_is": "N in C8H20N2Si, bonded to 2 C and Si, and to Ru of the surface", "atoms_like_it_with_itself": 1, "bond_lengths_ang": {"C": [1.48, 1.5], "Si": [1.81], "surface Ru": [2.32]}, "height_over_the_clean_face's_outermost_heavy_atom_ang": 1.1, "binding_energy_eV": {"r²SCAN": 398.49, "RPBE": 398.55, "PBEsol": 398.67}, "shifts": [{"from": "free SiH2(NEt2)2's N bonded to 2 C and Si", "eV": {"r²SCAN": 0.16, "RPBE": 0.09, "PBEsol": 0.27}, "initial-state_part_in_r²SCAN_eV": 2.74, "final-state_part_in_r²SCAN_eV": -2.58}], "in_r²SCAN": {"bader_charge_without_and_with_the_hole_e": [-1.4, -1.29], "species'_gain_of_bader_electrons_with_the_hole": 0.56, "correction_for_the_hole's_images_already_included_eV": -0.02}}, {"line": "C 1s", "atom": "C3", "which_is": "C in C8H20N2Si, bonded to 2 H, N and C", "atoms_like_it_with_itself": 2, "bond_lengths_ang": {"H": [1.09, 1.1], "N": [1.47], "C": [1.52]}, "height_over_the_clean_face's_outermost_heavy_atom_ang": 3.1, "binding_energy_eV": {"r²SCAN": 285.37, "RPBE": 285.43, "PBEsol": 285.38}, "shifts": [{"from": "free SiH2(NEt2)2's C bonded to 2 H, N and C", "eV": {"r²SCAN": -0.58, "RPBE": -0.63, "PBEsol": -0.5}, "initial-state_part_in_r²SCAN_eV": 0.95, "final-state_part_in_r²SCAN_eV": -1.53}], "in_r²SCAN": {"bader_charge_without_and_with_the_hole_e": [0.37, -0.74], "species'_gain_of_bader_electrons_with_the_hole": 0.36, "correction_for_the_hole's_images_already_included_eV": -0.12}}, {"line": "C 1s", "atom": "C4", "which_is": "C in C8H20N2Si, bonded to 2 H, N and C", "atoms_like_it_with_itself": 2, "bond_lengths_ang": {"H": [1.09, 1.1], "N": [1.5], "C": [1.52]}, "height_over_the_clean_face's_outermost_heavy_atom_ang": 2.0, "binding_energy_eV": {"r²SCAN": 285.4, "RPBE": 285.41, "PBEsol": 285.38}, "shifts": [{"from": "free SiH2(NEt2)2's C bonded to 2 H, N and C", "eV": {"r²SCAN": -0.55, "RPBE": -0.65, "PBEsol": -0.51}, "initial-state_part_in_r²SCAN_eV": 1.41, "final-state_part_in_r²SCAN_eV": -1.96}], "in_r²SCAN": {"bader_charge_without_and_with_the_hole_e": [0.33, -0.78], "species'_gain_of_bader_electrons_with_the_hole": 0.43, "range_of_the_like_atoms'_initial-state_shifts_from_this_one_eV": [0.0, 0.45], "correction_for_the_hole's_images_already_included_eV": -0.04}}, {"line": "N 1s", "atom": "N5", "which_is": "N in C8H20N2Si, bonded to 2 C and Si", "atoms_like_it_with_itself": 1, "bond_lengths_ang": {"C": [1.46, 1.47], "Si": [1.72]}, "height_over_the_clean_face's_outermost_heavy_atom_ang": 2.2, "binding_energy_eV": {"r²SCAN": 397.81, "RPBE": 397.87, "PBEsol": 397.97}, "shifts": [{"from": "free SiH2(NEt2)2's N bonded to 2 C and Si", "eV": {"r²SCAN": -0.52, "RPBE": -0.59, "PBEsol": -0.43}, "initial-state_part_in_r²SCAN_eV": 1.35, "final-state_part_in_r²SCAN_eV": -1.87}], "in_r²SCAN": {"bader_charge_without_and_with_the_hole_e": [-1.55, -1.33], "species'_gain_of_bader_electrons_with_the_hole": 0.45, "correction_for_the_hole's_images_already_included_eV": -0.06}}, {"line": "C 1s", "atom": "C6", "which_is": "C in C8H20N2Si, bonded to 3 H and C", "atoms_like_it_with_itself": 4, "bond_lengths_ang": {"H": [1.09, 1.09, 1.09], "C": [1.52]}, "height_over_the_clean_face's_outermost_heavy_atom_ang": 3.7, "binding_energy_eV": {"r²SCAN": 284.78, "RPBE": 284.87, "PBEsol": 284.77}, "shifts": [{"from": "free SiH2(NEt2)2's C bonded to 3 H and C", "eV": {"r²SCAN": -0.21, "RPBE": -0.27, "PBEsol": -0.16}, "initial-state_part_in_r²SCAN_eV": 1.01, "final-state_part_in_r²SCAN_eV": -1.22}], "in_r²SCAN": {"bader_charge_without_and_with_the_hole_e": [0.01, -1.07], "species'_gain_of_bader_electrons_with_the_hole": 0.31, "range_of_the_like_atoms'_initial-state_shifts_from_this_one_eV": [-0.24, 0.45], "correction_for_the_hole's_images_already_included_eV": -0.2}}, {"line": "Ru 3d5/2", "atom": "Ru7", "which_is": "surface Ru bonded to 9 Ru, and to N and Si of the species", "atoms_like_it_with_itself": 1, "bond_lengths_ang": {"Ru": "2.54 to 2.90", "species N": [2.32], "species Si": [2.7]}, "height_over_the_clean_face's_outermost_heavy_atom_ang": -1.2, "binding_energy_eV": {"r²SCAN": 279.89, "RPBE": 279.89, "PBEsol": 279.9}, "shifts": [{"from": "the substrate's own line", "eV": {"r²SCAN": -0.1, "RPBE": -0.1, "PBEsol": -0.09}, "initial-state_part_in_r²SCAN_eV": -0.1, "final-state_part_in_r²SCAN_eV": 0.0}], "in_r²SCAN": {"bader_charge_without_and_with_the_hole_e": [0.13, -0.17], "correction_for_the_hole's_images_already_included_eV": 0.0}}, {"line": "O 1s", "atom": "O8", "which_is": "surface O bonded to 2 Ru, and to Si of the species", "atoms_like_it_with_itself": 1, "bond_lengths_ang": {"Ru": [2.1, 2.26], "species Si": [1.7]}, "height_over_the_clean_face's_outermost_heavy_atom_ang": 0.6, "binding_energy_eV": {"r²SCAN": 529.76, "RPBE": 529.81, "PBEsol": 530.03}, "in_r²SCAN": {"bader_charge_without_and_with_the_hole_e": [-1.27, -0.85], "correction_for_the_hole's_images_already_included_eV": 0.0}}, {"line": "Ru 3d5/2", "atom": "Ru9", "which_is": "surface Ru bonded to H, O and 9 Ru", "atoms_like_it_with_itself": 2, "bond_lengths_ang": {"H": [1.9], "O": [2.1], "Ru": "2.57 to 2.90"}, "height_over_the_clean_face's_outermost_heavy_atom_ang": -1.2, "binding_energy_eV": {"r²SCAN": 280.02, "RPBE": 280.02, "PBEsol": 280.01}, "shifts": [{"from": "the substrate's own line", "eV": {"r²SCAN": 0.02, "RPBE": 0.03, "PBEsol": 0.02}, "initial-state_part_in_r²SCAN_eV": 0.04, "final-state_part_in_r²SCAN_eV": -0.02}], "in_r²SCAN": {"bader_charge_without_and_with_the_hole_e": [0.16, -0.15], "range_of_the_like_atoms'_initial-state_shifts_from_this_one_eV": [0.0, 0.06], "correction_for_the_hole's_images_already_included_eV": 0.0}}, {"line": "Ru 3d5/2", "atom": "Ru10", "which_is": "surface Ru bonded to H and 9 Ru, and to Si of the species", "atoms_like_it_with_itself": 1, "bond_lengths_ang": {"H": [1.66], "Ru": "2.62 to 2.79", "species Si": [2.57]}, "height_over_the_clean_face's_outermost_heavy_atom_ang": -1.1, "binding_energy_eV": {"r²SCAN": 279.9, "RPBE": 279.9, "PBEsol": 279.88}, "shifts": [{"from": "the substrate's own line", "eV": {"r²SCAN": -0.09, "RPBE": -0.1, "PBEsol": -0.12}, "initial-state_part_in_r²SCAN_eV": -0.18, "final-state_part_in_r²SCAN_eV": 0.09}], "in_r²SCAN": {"bader_charge_without_and_with_the_hole_e": [-0.04, -0.34], "correction_for_the_hole's_images_already_included_eV": 0.0}}], "agreement_of_the_functionals": {"shifts_whose_sign_they_agree_on": 4, "shifts_whose_sign_they_disagree_on": 0, "other_shifts_within_0.1_eV_of_zero_in_one_or_more": 5, "their_mean_span": "0.11 eV, or 42% of the shifts' mean size"}, "clean_face's_top_atoms'_binding_energies_in_r²SCAN_eV": ["O bonded to 3 Ru, 0.0 Å deep: 530.12", "Ru bonded to O and 9 Ru, 1.1 Å deep: 280.10", "Ru bonded to 9 Ru, 1.2 Å deep: 279.49", "Ru bonded to 12 Ru, 3.2 Å deep: 280.20"], "structure": {"about": "In Å, with z along the outward normal. The atoms with lines are numbered, and the rest of the species and the slab's nearest atoms follow.", "cell_ang": [[14.271, 0.0, 0.0], [-7.136, 12.359, 0.0], [0.0, 0.0, 22.0]], "atoms": ["Si1 0.00 0.00 0.00", "N2 0.00 1.78 0.27", "C3 -0.84 -1.30 2.25", "C4 -1.11 2.26 1.16", "N5 0.29 -1.01 1.35", "C6 1.95 -2.20 2.80", "Ru7 -0.37 1.75 -2.02", "O8 -1.66 -0.17 -0.30", "Ru9 -0.97 -1.09 -2.05", "Ru10 1.66 -0.16 -1.95", "C 1.38 -1.99 1.41", "C -1.55 -2.62 1.97", "H 2.25 -1.26 3.25", "H 1.23 -2.69 3.47", "H 2.83 -2.85 2.74", "H 2.18 -1.64 0.76", "H 1.06 -2.96 0.99", "H -0.48 -1.28 3.29", "H -1.56 -0.49 2.16", "H -0.87 -3.48 2.06", "H -1.97 -2.62 0.97", "H -2.36 -2.76 2.68", "C 1.83 2.09 2.00", "C 1.28 2.44 0.63", "C -1.18 3.76 1.39", "H 1.99 1.01 2.10", "H 1.15 2.41 2.79", "H 2.78 2.60 2.14", "H 1.17 3.52 0.52", "H 2.06 2.09 -0.09", "H -2.04 1.91 0.71", "H -1.01 1.75 2.13", "H -0.35 4.14 1.98", "H -1.20 4.31 0.44", "H -2.11 3.98 1.91", "H 1.82 0.01 -0.31", "H -0.35 -2.56 -1.03", "Ru 2.15 2.49 -2.09", "Ru -2.83 0.68 -2.04", "O 1.14 5.45 -0.86", "Ru 0.07 4.25 -2.05", "Ru 0.62 2.80 -4.12", "Ru -2.43 -0.77 -4.14", "Ru -2.36 3.39 -2.02", "Ru -3.40 -1.97 -2.03", "Ru -0.39 -2.54 -4.12", "Ru -1.91 1.92 -4.10", "Ru -1.46 -3.66 -1.99", "Ru 3.67 -1.84 -2.01", "Ru 4.16 0.66 -2.00", "Ru 0.11 0.14 -4.13", "Ru 2.68 0.99 -4.11", "Ru 2.18 -1.62 -4.12", "Ru 1.15 -2.79 -2.08", "O -3.95 3.68 -0.86", "O 4.19 -3.39 -0.86", "Ru -1.92 6.04 -2.10", "O 5.23 1.90 -0.86", "O -0.90 -5.22 -0.85"]}, "run_times": ["the ground state of a slab in VASP, in PBEsol and then RPBE and then r²SCAN (152 atoms): 9,432 s on 16 vCPUs (AMD EPYC).", "a core hole of a slab in VASP, in PBEsol and then RPBE and then r²SCAN, 10 runs (152 atoms): 6,368 to 14,210 s each on 16 vCPUs (AMD EPYC, Intel Xeon)."]}